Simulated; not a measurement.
{"formula": "TlS", "space_group": "I4/mcm", "property": "an insulator's quasiparticle gap, as photoemission measures it", "method": {"name": "G₀W₀, starting from the crystal as relaxed in r²SCAN+rVV10", "program": "dft", "settings": {"start": "HSE06"}, "as_run": ["G₀W₀ from HSE06, by the DFT code, on the structure that r²SCAN+rVV10 relaxed in the DFT code, with the screening's full dependence on frequency and without spin–orbit coupling or phonons."], "by_quantity": ["band gap, least direct gap: G₀W₀ from HSE06"], "in_general": "One step of many-body perturbation theory corrects a starting functional's band edges for screened exchange and correlation. Excitons, phonons and spin–orbit coupling, which usually lower absorption edges, are left out. Started from r²SCAN it averaged 0.1 eV above 24 simple solids' measured gaps, and started from HSE06 0.3, scattering by 0.2. From r²SCAN, shallow filled d levels left gaps too narrow, by 1.4 eV in CuCl and 0.5 in ZnO, probably partly because our basis is incomplete. The DFT code calculates the quasiparticle levels. Our own scripts extrapolate them in plane waves and k-points, interpolate the corrections onto the crystal's denser bands, and for heavy atoms may estimate spin–orbit coupling from its effect in r²SCAN."}, "notes": ["G₀W₀ from HSE06, by the DFT code, on the structure that r²SCAN+rVV10 relaxed in the DFT code, with the screening's full dependence on frequency and without spin–orbit coupling or phonons."], "caution": "Some of these results are doubtful; see the notes after them.", "values": {"band_gap_by_G₀W₀_from_HSE06_in_eV": 1.51, "least_direct_gap_by_G₀W₀_from_HSE06_in_eV": 1.94, "excess_of_the_least_direct_gap_over_the_band_gap_by_G₀W₀_from_HSE06_in_eV": 0.43}, "structure": {"cell": {"a": 7.761, "c": 6.855}, "sites": [["Tl", "4a", 0, 0, 0.25], ["Tl", "4b", 0, 0.5, 0.25], ["S", "8h", 0.1745, 0.6745, 0]], "relaxed_in": "r²SCAN+rVV10", "starting_structure": "a measured one from the Crystallography Open Database"}, "notes_on_the_results": {"notes": ["Band gap by G₀W₀: 1.51 eV, indirect, from the zone-boundary point k = (1, 0, 0) to a point near k = (0.5, 0.5, 0.26). The least direct gap is 1.94 eV, at the zone-boundary point k = (1, 0, 0). Here k is in the reciprocal axes of the conventional cell.", "In HSE06, G₀W₀'s two edge states lie 1.07 eV apart. With bare exact exchange in place of HSE06's exchange and correlation they would lie 5.8 eV apart, so screening takes back 4.3 eV. The quasiparticles' weights Z are 0.78 at the top and 0.80 at the bottom.", "Convergence: 64 k-points, with the screening and the empty bands cut off at 100 eV, give an unconverged 1.43 eV. Extrapolating the mesh, from 32 and 64 points, changes that by −0.02 eV. Extrapolating the basis, by runs with harder PAW files and cutoffs of up to 260 eV on a coarser mesh, from r²SCAN, and by a remainder that is fitted to higher cutoffs in small cells, changes it by +0.09 eV. An edge lies between the mesh's points, where the correction is interpolated. The numerical error is about ±0.09 eV, mostly from interpolating between the mesh's k-points.", "Spin–orbit coupling narrows r²SCAN's gap by 0.02 eV."], "on_the_method": {"caveats": ["An edge lies between the mesh's points, where the correction is interpolated. The numerical error is about ±0.09 eV, mostly from interpolating between the mesh's k-points."], "uncertainty_of_the_calculation": {"band gap": "0.09 eV"}}}, "run_times": {"this_calculation": ["G₀W₀@HSE06 quasiparticle energies with their ground state (8 atoms, 32 k-points, 507 bands, 100 eV screening cutoff): 13 min on 4 vCPUs (Intel Xeon).", "G₀W₀@HSE06 quasiparticle energies with their ground state (8 atoms, 4×4×4 k-mesh, 507 bands, 100 eV screening cutoff): 6.2 min on 16 vCPUs (AMD EPYC).", "G₀W₀@r²SCAN quasiparticle energies with their ground state, 4 runs (8 atoms, 4 k-points): from 47 s (507 bands, 100 eV screening cutoff) to 14 min (2,019 bands, 260 eV screening cutoff) on 4 vCPUs (Intel Xeon), summing to 21 min.", "r²SCAN+rVV10 single point with band energies (8 atoms, 5×5×5 k-mesh, bands at 8 k-points): 14 s on 4 vCPUs (Intel Xeon).", "r²SCAN single point, 2 runs (8 atoms): 4 s (45 k-points) and 8 s (192 k-points) on 4 vCPUs (Intel Xeon).", "r²SCAN single point with band energies, 5 runs (8 atoms, 5×5×5 k-mesh): from 9 s (bands at 2 k-points) to 15 s (bands at 12 k-points) on 4 vCPUs (Intel Xeon), summing to 60 s.", "r²SCAN+SOC single point with band energies (8 atoms, 72 k-points, with a search for the band edges over many further k-points): 28 s on 16 vCPUs (AMD EPYC).", "Together these used 4.1 vCPU-hours."]}}